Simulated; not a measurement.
{"step": "CF3C(O)CC(O)CF2O* → CF2C(O)CC(CF3)O* + O*", "face": "Cu(111)", "about": "Part of a network of reactions for the thermal atomic layer deposition of Cu on itself. The slab was cut from the crystal at rev-vdW-DF2's lattice (a = 3.608 Å), and is 6.2 Å thick, with its lowest 50% of atoms held. In rev-vdW-DF2's tests of this slab with Cl, CO and an adatom, a finer k-mesh than the energies' moved an energy of adsorption by up to 0.02 eV (1.4%), a wider cell (where the site was the same) by 0.03 eV (2.2%), and more held layers by 0.04 eV (3.0%), where the percentages are of those energies' mean size.", "method": "Plane-wave PAW DFT in our DFT code. rev-vdW-DF2 made the structures and vibrations, from starts that learned potentials proposed, and r²SCAN+rVV10, optB88-vdW and RPBE are single points on those structures. optB88-vdW is close kin to rev-vdW-DF2, so their agreement shows little, and RPBE has no dispersion, so it binds large fragments too weakly. A star marks what is adsorbed. Each fragment is alone in its cell on a clean face, where a film that grows is crowded and rough. Energies are electronic, with no zero-point energy unless they say so. The slab is Cu100, with its lowest 50 atoms held, in a cell of 1.41 nm² by 25 Å, with a dipole correction. Its k-mesh is 2×2 shifted for structures and 3×3 shifted for energies, which are extrapolated from a Gaussian smearing of 0.2 eV. Each energy had a search for lower electronic states. rev-vdW-DF2's also tested for a magnet, and the other methods have spin only where it found one. Wavenumbers are with the slab held still, so by the reduced mass the stretch of a bond to one of its atoms is too low, by up to about half where that atom is much the lighter. Reactants and products are each at their lowest found, and apart, from runs that aren't among those timed here. Atoms count as bonded within 1.22 times the sum of their covalent radii plus 0.1 Å, and hollows of different stacking aren't told apart.", "search": "The learned potential PET-MAD began 18 scans and 40 guesses with the bonds half made, and refined the lowest, which it also tried at 24 other places. Another learned potential climbed from 32 copies of the lowest tops. DFT tried 3 of the lowest paths, and a lower one may exist. Moves between sites and conformers are taken to be faster than the step. One calculator jumped between all these structures, which is the likely cause of any warning on its trajectory's energy.", "known_errors": ["Against 15 barriers of small molecules on Ru, Rh, Ir and NiAl, derived from measurements (three are those of functionals that match molecular beams, one of them RPBE), the mean absolute error was 0.41 eV (46% of the mean size) in rev-vdW-DF2, 0.50 (55%) in r²SCAN+rVV10, 0.35 (39%) in optB88-vdW and 0.16 (18%) in RPBE. On average rev-vdW-DF2 put the 7 from the gas 0.56 eV (77%) too low, the 5 splittings on the surface 0.29 eV (31%) too low and the 3 recombinations 0.28 eV (22%) too high. In rev-vdW-DF2, 29 differences between them of over 0.2 eV (0.87 on average) were 58% off, and 86% had the right sign. So rev-vdW-DF2 missed our pass mark (0.2 eV and 25%, with differences under 50% off and 85% right in sign). RPBE met it. Trends between faces are barely tested. No measured case had a halogen, a precursor or a large ligand, or was on Mo or a silicide.", "A random 162 steps were searched again on PET-MAD alone, about three times as hard and from another seed. In rev-vdW-DF2 its top was over 0.1 eV lower (about 14% of a typical barrier) in 24, and that much higher in 11. Only 10 of the lower ones were converged saddles that lead to the products, and those were at most 0.5 eV lower.", "As a test of the program alone, VASP made r²SCAN+rVV10 single points on the same structures for 1099 steps of smaller fragments without spin. Its barriers differed from our DFT code's by a mean 0.004 eV (0.6% of their mean size), and by at most 0.03."], "outcome": "The top is a saddle that was converged on DFT's forces, with a negative curvature along its mode. DFT relaxations from its two sides gave the structures before and after it. Those could stop at 0.05 eV/Å, so either may be a shelf and no true minimum.", "top_above_the_reactants_eV": {"rev-vdW-DF2": 1.43, "r²SCAN+rVV10": 1.59, "optB88-vdW": 1.41, "RPBE": 1.42, "range": "0.18 eV, 12% of their mean size (0.18 eV without RPBE)"}, "reaction_energy_eV": {"rev-vdW-DF2": 1.18, "r²SCAN+rVV10": 1.17, "optB88-vdW": 1.2, "RPBE": 1.24, "range": "0.07 eV, 6% of their mean size (0.03 eV without RPBE)", "signs": "agree"}, "rates": {"about": "By transition-state theory, at kT/h over the highest in free energy of the top and the two sides, with no tunnelling, diffusion or count of equivalent paths. Where two fragments meet, a constant is per site, and is to be multiplied by both coverages. The adsorbate's atoms vibrate harmonically on a rigid slab, with imaginary modes and those under 50 cm⁻¹ raised to that, which understates the entropy of what is loosely bound.", "°C": [200, 300, 400], "forward": {"rev-vdW-DF2_zero_point_change_to_the_top_eV": -0.06, "rev-vdW-DF2_prefactor_over_the_top_at_300_°C_per_s": "8.4e+12", "log10_rate_constant_per_s": {"rev-vdW-DF2": [-1.8, 0.8, 2.7], "r²SCAN+rVV10": [-3.5, -0.6, 1.5], "optB88-vdW": [-1.6, 1.0, 2.8], "RPBE": [-1.7, 0.9, 2.7], "range": [1.9, 1.6, 1.3], "range_without_RPBE": [1.9, 1.6, 1.3]}}, "backward": {"rev-vdW-DF2_zero_point_change_to_the_top_eV": 0.01, "rev-vdW-DF2_prefactor_over_the_top_at_300_°C_per_s": "4.4e+12", "log10_rate_constant_per_s": {"rev-vdW-DF2": [9.9, 10.4, 10.7], "r²SCAN+rVV10": [8.1, 8.9, 9.4], "optB88-vdW": [10.3, 10.7, 11.0], "RPBE": [10.6, 11.0, 11.3], "range": [2.5, 2.1, 1.9], "range_without_RPBE": [2.2, 1.8, 1.6]}}}, "in_rev-vdW-DF2": {"apart": {"CF3C(O)CC(O)CF2O*": "O to 1 Cu (×2); C to 2 Cu; O to 2 Cu", "O*": "O to 3 Cu", "CF2C(O)CC(CF3)O*": "O to 1 Cu (×2); C to 1 Cu (×2); C to 2 Cu"}, "along_the_path": {"before": {"eV_against_the_top_on_the_structures_mesh": -1.42, "parting_C10–O11_Å": 1.35, "bonded": "O to 1 Cu (×2); C to 2 Cu; O to 2 Cu"}, "top": {"eV_against_the_top_on_the_structures_mesh": 0.0, "parting_C10–O11_Å": 2.35, "bonded": "O to 1 Cu (×2); C to 2 Cu; O to 3 Cu"}, "after": {"eV_against_the_top_on_the_structures_mesh": -0.08, "parting_C10–O11_Å": 3.25, "bonded": "O to 1 Cu (×2); C to 2 Cu; O to 3 Cu"}}, "at_the_top": {"bonds_to_the_slab_Å": {"O1–Cu(s)": [1.97], "C3–Cu(s)": [2.03, 2.17], "O5–Cu(s)": [1.99], "O11–Cu(s)": [1.9, 1.92, 1.97]}, "own_bonds_Å": {"O1–C2": 1.31, "C2–C3": 1.44, "C3–C4": 1.4, "C4–O5": 1.28, "C4–C6": 1.54, "C6–F7": 1.35, "C6–F8": 1.35, "C6–F9": 1.35, "C2–C10": 1.43, "C10–F12": 1.31, "C10–F13": 1.3}, "bader_charge_e": -1.91, "bader_charges_e": {"O1": -1.08, "C2": 0.77, "C3": -0.32, "C4": 0.8, "O5": -1.1, "C6": 1.75, "F7": -0.63, "F8": -0.62, "F9": -0.62, "C10": 1.32, "O11": -0.94, "F12": -0.63, "F13": -0.61}, "work_function_eV": {"clean": 5.04, "with_it": 5.46}, "d_band_centre_of_the_bonded_atoms_when_clean_eV": -2.45, "largest_move_of_a_slab_atom_Å": 0.22, "wavenumbers_cm-1": "133i 29 45 57 76 92 103 131 150 164 170 191 258 288 325 345 378 408 444 454 476 494 528 555 601 649 658 699 739 865 1083 1084 1107 1170 1259 1297 1337 1384 1445", "structure_Å": "O1 0.00 0.00 1.81; C2 0.29 -1.20 2.24; C3 -0.36 -2.38 1.76; C4 -0.65 -3.53 2.50; O5 -0.85 -4.70 2.02; C6 -0.93 -3.49 4.02; F7 -0.78 -2.26 4.57; F8 -2.19 -3.90 4.27; F9 -0.09 -4.33 4.67; C10 1.49 -1.28 3.02; O11 2.97 -1.01 1.20; F12 1.95 -2.41 3.50; F13 1.98 -0.23 3.63; Cu(s) -0.75 -0.06 -0.01; Cu(s) 0.60 -2.52 -0.03; Cu(s) -1.88 -2.35 0.20; Cu(s) -0.67 -4.75 0.04; Cu(s) 3.14 -2.51 0.06; Cu(s) 1.83 -0.10 -0.04; Cu(s) 4.43 -0.20 0.16"}}, "notes": ["Whatever has over nine atoms other than H is in a wider cell than the rest. Each energy is taken against its own cell's clean slab."], "run_times": ["a search for a fragment's poses with the learned potential PET-MAD (113 atoms): 1,327 s on 16 vCPUs (AMD EPYC).", "a search for a step's saddles with the learned potential PET-MAD (113 atoms): 1,586 s on 16 vCPUs (Intel Xeon).", "rev-vdW-DF2 search for a saddle and its ends in our DFT code, with the learned potential PET-MAD choosing the steps (113 atoms): 2,127 s on 16 vCPUs (Intel Xeon).", "rev-vdW-DF2 relaxation of a slab in our DFT code (100 atoms): 52 s on 16 vCPUs (AMD EPYC).", "rev-vdW-DF2 single point on a slab in our DFT code, with a search for lower electronic states, 3 runs (100 to 113 atoms): 39 to 834 s each on 16 vCPUs (AMD EPYC, Intel Xeon).", "r²SCAN+rVV10 single point on a slab in our DFT code, with a search for lower electronic states, 2 runs (100 to 113 atoms): 264 to 335 s each on 16 vCPUs (AMD EPYC).", "optB88-vdW single point on a slab in our DFT code, with a search for lower electronic states, 2 runs (100 to 113 atoms): 194 to 366 s each on 16 vCPUs (Intel Xeon).", "RPBE single point on a slab in our DFT code, with a search for lower electronic states, 2 runs (100 to 113 atoms): 118 to 195 s each on 16 vCPUs (Intel Xeon).", "searches for saddles and their ends with a learned potential, and not DFT (113 atoms): 27 s on one shared H100.", "rev-vdW-DF2 force constants of an adsorbate by finite differences in our DFT code, 3 runs (113 atoms): 831 to 1,519 s each on 16 vCPUs (AMD EPYC, Intel Xeon)."]}